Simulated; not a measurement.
{"formula": "FePd2Zn", "space_group": "P4/mmm", "property": "Bader charges", "method": {"name": "r²SCAN, with Bader's analysis of the density", "program": "our DFT code", "known_error": "In our tests on over 100 crystals, our DFT code's and VASP's mean charges of an element differed by 0.01 e in the median, and by about 0.3 e at most, in perchlorates, where our DFT code's match a calculation with all the electrons."}, "notes": ["A Bader charge is not an oxidation state: in a salt it's usually smaller, and in an alloy it also counts how the atoms share the space.", "Our own script averages the atoms' charges, and gives any maximum of the density on a bond between two like atoms of a non-metal or metalloid to those atoms.", "Electrons between the atoms, as in an electride, count as an atom's unless the density has a maximum there.", "The remaining notes are on the crystal's structure and ground state.", "r²SCAN puts the magnetic metals Cr, Fe and Co too low in energy beside many of their compounds, so one that has been made can seem unstable, most of all where that element is among its competing phases.", "r²SCAN can give a metal moments that are too large, or that the real one lacks, and can choose the wrong order."], "structure": {"cell": {"a": 2.797, "c": 7.076}, "sites": [["Fe", "1a", 0, 0, 0], ["Pd", "2h", 0.5, 0.5, 0.2528], ["Zn", "1b", 0, 0, 0.5]], "relaxed_in": "r²SCAN", "starting_structure": "a calculated one from the Alexandria database"}, "values": {"mean_charges_e": {"Fe": 0.64, "Pd": -0.54, "Zn": 0.43}, "mean_basin_volumes_Å3": {"Fe": 11.2, "Pd": 16.5, "Zn": 11.2}}, "ground_state": {"method": "r²SCAN", "program": "our DFT code", "energy_above_hull_meV_per_atom": 26, "magnetic_order": "ferromagnetic"}, "run_times": {"this_property": ["Our DFT code, r²SCAN single point with Bader charges (4 atoms, 4,624 k-points, spin-polarised): 93 s on 4 vCPUs (AMD EPYC)."]}}